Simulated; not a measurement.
{"formula": "V2WSi6", "space_group": "C222", "property": "orbital make-up of the electronic states", "method": {"name": "r²SCAN, with Löwdin's projections of the states", "program": "our DFT code", "known_error": "In our tests on 61 crystals, our DFT code and VASP agreed within 0.05 eV on a centre and 1 point on a share nine times in ten, but another choice of orbitals often changes a share by 10 to 60% of itself, and typically moves a centre by 0.1 eV, or by 0.3 for an early metal's d and 0.7 for a metal's p."}, "notes": ["Our DFT code projects the states on free atoms' orbitals, made orthogonal by Löwdin's method, and our own script averages over energy, so counts and shares are approximate.", "A shell's centre is the mean energy of the middle 80% of its filled states, over all its element's atoms, and its marks are the means around their 10% and 90% points. Its count includes its share of the bonds, so a formally empty shell has one too.", "Energies are from the Fermi level, and states are counted down to −17 eV. A shell may have gaps between its marks, so its centre is a mean and needn't be a level. Weight in a distant band can pull a mark far out, and the centre too.", "Densities of states are of both spins, and are converged to about 5%, except beside narrow peaks and in dips. Those at the Fermi level are averaged over about 0.1 eV, so beside a steep edge they take in its tail.", "The rest of the states lies in shells that aren't named, such as most elements' outer s, or in no orbital, as between the atoms. Most metals' empty p shells aren't projected on, so their neighbours' counts and shares take in part of that weight.", "These states are calculated without spin–orbit coupling, which would split W 5d."], "caution": "The crystal's structure or ground state is in some doubt; see the notes after the results.", "values": {"filled_shells": {"V 3d": {"electrons_per_atom": 4.3, "centre_eV": -2.1, "lower_mark_eV": -5.8, "upper_mark_eV": -0.3}, "W 5d": {"electrons_per_atom": 5.5, "centre_eV": -3.44, "lower_mark_eV": -7.7, "upper_mark_eV": -1.0}, "Si 3p": {"electrons_per_atom": 2.7, "centre_eV": -4.98, "lower_mark_eV": -10.4, "upper_mark_eV": -1.8}}, "states_at_the_fermi_level_per_eV_per_atom": 0.37, "mean_states_per_eV_per_atom_in_ranges_from_the_fermi_level": {"−1.5 to 0 eV": 0.38, "−0.3 to 0 eV": 0.52, "0 to 0.3 eV": 0.31, "0 to 1.5 eV": 0.25}, "shares_at_the_fermi_level_percent": {"V 3d": 65, "W 5d": 16, "Si 3p": 12, "the rest": 7}, "states_at_the_fermi_level_per_eV_per_atom_of_its_element": {"V 3d": 1.07, "W 5d": 0.51, "Si 3p": 0.068}}, "structure": {"cell": {"a": 4.579, "b": 7.903, "c": 6.371}, "sites": [["V", "4k", 0.25, 0.25, 0.6677], ["W", "2a", 0, 0, 0], ["Si", "4g", 0, 0.3362, 0], ["Si", "8l", 0.239, 0.4173, 0.3381]], "relaxed_in": "r²SCAN", "starting_structure": "a calculated one, made by putting other elements into a structure from the Materials Project or the Crystallography Open Database and relaxing it with the learned potential PET-OMat"}, "ground_state": {"method": "r²SCAN", "program": "our DFT code", "energy_above_hull_meV_per_atom": 11, "magnetic_order": "antiferromagnetic", "kind_of_order_is_decided_in_this_method": false}, "notes_on_the_results": {"notes": ["Within 1.5 eV of the Fermi level the density of states, per eV and atom and averaged over about 0.1 eV, is highest (0.74) at the upper end of that range. Within 1.5 eV of the Fermi level it is lowest (0.006) at +1.00 eV.", "The remaining notes are on the crystal's structure and ground state.", "The magnetic order is undecided, since the lowest states are too close to rank with confidence. Only some starts reach its moments, and DFT often gives such a metal moments that the real one lacks, so this one's may not be real."]}, "run_times": {"this_property": ["Our DFT code, r²SCAN single point with density of states (18 atoms, 240 k-points, 1,386-point k-mesh for the density of states, spin-polarised): 94 s on 16 vCPUs (AMD EPYC)."]}}